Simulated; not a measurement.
{"formula": "Sr7Sb3N2", "space_group": "I4/mmm", "property": "Bader charges", "method": {"name": "r²SCAN+rVV10, with Bader's analysis of the density", "program": "our DFT code", "known_error": "In our tests on over 100 crystals, our DFT code's and VASP's mean charges of an element differed by 0.01 e in the median, and by about 0.3 e at most, in perchlorates, where our DFT code's match a calculation with all the electrons."}, "notes": ["Sites are numbered by element in the order of the structure's list, and are given only where an element's atoms differ by 0.05 e or more.", "A Bader charge is not an oxidation state: in a salt it's usually smaller, and in an alloy it also counts how the atoms share the space.", "Our own script averages the atoms' charges, and gives any maximum of the density on a bond between two like atoms of a non-metal or metalloid to those atoms.", "Electrons between the atoms, as in an electride, count as an atom's unless the density has a maximum there.", "The values leave out spin–orbit coupling."], "values": {"mean_charges_e": {"Sr": 1.38, "Sb": -1.97, "N": -1.87}, "charges_of_unlike_sites_e": {"Sr1": 1.37, "Sr2": 1.43, "Sr3": 1.36}, "mean_basin_volumes_Å3": {"Sr": 20.4, "Sb": 57.2, "N": 19.9}}, "structure": {"cell": {"a": 5.096, "c": 27.284}, "sites": [["Sr", "2a", 0, 0, 0], ["Sr", "4e", 0, 0, 0.197], ["Sr", "8g", 0, 0.5, 0.0965], ["Sb", "2b", 0, 0, 0.5], ["Sb", "4e", 0, 0, 0.32], ["N", "4e", 0, 0, 0.0959]], "relaxed_in": "r²SCAN+rVV10", "starting_structure": "a calculated one from the Alexandria database"}, "ground_state": {"method": "r²SCAN+rVV10", "program": "our DFT code", "energy_above_hull_meV_per_atom": 27, "magnetic_order": "none"}, "run_times": {"this_property": ["Our DFT code, r²SCAN+rVV10 single point with Bader charges (12 atoms, 256 k-points): 17 s on 16 vCPUs (AMD EPYC)."]}}